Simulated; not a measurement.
{"series": "Nb on Hf's site in different crystals", "what_changes": "the host, in order of its band gap", "about": "These values are gathered from the members' own records, and the series may have further members that aren't given here. A pair of members is compared in the methods that have both. The methods disagree on it if two put it in opposite orders, each by more than any stated margin, and it's otherwise too close to tell if one is within that margin. Signs are counted likewise. A percentage is null where the mean size is within the margin. Agreement between methods doesn't show that they're right.", "quantities": [{"quantity": "the donor level, at which it stops being positive, in eV below the conduction-band bottom", "methods_and_checks": ["Each member is one guest atom in a supercell at one k-point, corrected for the cell's size, and usually by a larger cell in r²SCAN, which in narrow gaps has four. With VASP its structures were searched for in PBEsol and relaxed in r²SCAN, with rVV10 where that is named. The hybrids HSE06 and DD-RSH-CAM, in our DFT code, start mainly from those and from each other's, and r²SCAN's levels are set against HSE06's band edges, so the three aren't independent. Spin–orbit coupling is left out. Where an element has several sites, members may be on different ones. A value that isn't settled is left out, and the members' own records have further doubts. On 104 measured levels r²SCAN was 14% of the gap off on average, which passed our mark. It missed on 3d metals on a site and in Ge. On 105 measured levels HSE06 was 13% of the gap off on average, which passed our mark. It missed on 3d metals on a site, on interstitials and in Ge. On 98 measured levels DD-RSH-CAM was 16% of the gap off on average, which passed our mark. It missed on 3d metals on a site, on interstitials, in Ge, on single acceptors, on interstitial hydrogen and on 3d metals. The tests of the method as it's run here weren't blind: the calculation, and our rules for which values count, were refined after results on those cases had been seen, though nothing was fitted to them. In earlier blind tests against measurement, all three passed our mark on hydrogen and missed it on single donors, and r²SCAN passed it on 3d metals and missed it on single acceptors. A level in the gap is never negative, so the tally of signs says nothing here."], "members": [{"member": "HfS2 (P-3m1)", "r²SCAN+rVV10": 0.75, "HSE06": 0.86, "DD-RSH-CAM": 0.96}, {"member": "HfO2 (P2_1/c)", "r²SCAN": 1.9, "HSE06": 1.96, "DD-RSH-CAM": 2.49}, {"member": "HfO2 (Pca2_1)", "r²SCAN": 2.19, "HSE06": 2.24, "DD-RSH-CAM": 2.72}, {"member": "HfO2 (P4_2/nmc)", "r²SCAN": 2.24, "HSE06": 2.24, "DD-RSH-CAM": 2.71}, {"member": "HfSiO4 (I4_1/amd)", "r²SCAN": 3.27, "HSE06": 3.44, "DD-RSH-CAM": 4.33}], "agreement": {"margin": 0.05, "all methods": {"on_each_member's_sign": {"agree": 5, "disagree": 0}, "on_each_pair's_order": {"agree": 9, "disagree": 0, "too_close_to_tell": 1}}, "DD-RSH-CAM against HSE06": {"on_each_member's_sign": {"agree": 5, "disagree": 0}, "on_each_pair's_order": {"agree": 9, "disagree": 0, "too_close_to_tell": 1}, "mean_difference": 0.494, "mean_absolute_difference_as_percent_of_the_mean_size": 23.0, "mean_absolute_difference_in_changes_between_members_as_percent_of_their_mean_size": 30.1}, "r²SCAN against HSE06": {"on_each_member's_sign": {"agree": 4, "disagree": 0}, "on_each_pair's_order": {"agree": 5, "disagree": 0, "too_close_to_tell": 1}, "mean_difference": -0.07, "mean_absolute_difference_as_percent_of_the_mean_size": 2.8, "mean_absolute_difference_in_changes_between_members_as_percent_of_their_mean_size": 11.7}}}, {"quantity": "the acceptor level, at which it turns negative, in eV above the valence-band top", "methods_and_checks": ["Each member is one guest atom in a supercell at one k-point, corrected for the cell's size, and usually by a larger cell in r²SCAN, which in narrow gaps has four. With VASP its structures were searched for in PBEsol and relaxed in r²SCAN, with rVV10 where that is named. The hybrids HSE06 and DD-RSH-CAM, in our DFT code, start mainly from those and from each other's, and r²SCAN's levels are set against HSE06's band edges, so the three aren't independent. Spin–orbit coupling is left out. Where an element has several sites, members may be on different ones. A value that isn't settled is left out, and the members' own records have further doubts. On 104 measured levels r²SCAN was 14% of the gap off on average, which passed our mark. It missed on 3d metals on a site and in Ge. On 105 measured levels HSE06 was 13% of the gap off on average, which passed our mark. It missed on 3d metals on a site, on interstitials and in Ge. On 98 measured levels DD-RSH-CAM was 16% of the gap off on average, which passed our mark. It missed on 3d metals on a site, on interstitials, in Ge, on single acceptors, on interstitial hydrogen and on 3d metals. The tests of the method as it's run here weren't blind: the calculation, and our rules for which values count, were refined after results on those cases had been seen, though nothing was fitted to them. In earlier blind tests against measurement, all three passed our mark on hydrogen and missed it on single donors, and r²SCAN passed it on 3d metals and missed it on single acceptors. A level in the gap is never negative, so the tally of signs says nothing here."], "members": [{"member": "HfS2 (P-3m1)", "r²SCAN+rVV10": 1.4, "HSE06": 1.44, "DD-RSH-CAM": 1.53}, {"member": "HfO2 (P2_1/c)", "r²SCAN": 4.39, "HSE06": 4.53, "DD-RSH-CAM": 5.14}, {"member": "HfO2 (Pca2_1)", "r²SCAN": 4.33, "HSE06": 4.45, "DD-RSH-CAM": 5.02}, {"member": "HfO2 (P4_2/nmc)", "r²SCAN": 4.53, "HSE06": 4.57, "DD-RSH-CAM": 5.11}, {"member": "HfSiO4 (I4_1/amd)", "r²SCAN": 5.5, "HSE06": 5.51, "DD-RSH-CAM": 6.35}], "agreement": {"margin": 0.05, "all methods": {"on_each_member's_sign": {"agree": 5, "disagree": 0}, "on_each_pair's_order": {"agree": 9, "disagree": 0, "too_close_to_tell": 1}}, "DD-RSH-CAM against HSE06": {"on_each_member's_sign": {"agree": 5, "disagree": 0}, "on_each_pair's_order": {"agree": 9, "disagree": 0, "too_close_to_tell": 1}, "mean_difference": 0.53, "mean_absolute_difference_as_percent_of_the_mean_size": 12.9, "mean_absolute_difference_in_changes_between_members_as_percent_of_their_mean_size": 19.0}, "r²SCAN against HSE06": {"on_each_member's_sign": {"agree": 4, "disagree": 0}, "on_each_pair's_order": {"agree": 5, "disagree": 0, "too_close_to_tell": 1}, "mean_difference": -0.0775, "mean_absolute_difference_as_percent_of_the_mean_size": 1.6, "mean_absolute_difference_in_changes_between_members_as_percent_of_their_mean_size": 14.6}}}, {"quantity": "formation energy from the elements at 0 K, with the Fermi level in mid-gap, in eV", "methods_and_checks": ["The guest comes from its element at 0 K, and any atom that it replaces returns to its own, so no compound limits their chemical potentials. The Fermi level is in the middle of HSE06's gap, and each method has its own lowest charge there. The elements have r²SCAN's structures and magnetic orders in each method, but for weak moments and moves worth under 0.05 eV, and any change that r²SCAN found in a larger supercell is added in each. Unless it's noted otherwise, the r²SCAN and rev-vdW-DF2 values are VASP's, shifted by our DFT code's difference from it on single points in r²SCAN. The HSE06 value comes from the same code and supercells as its levels, with no dispersion forces. The rev-vdW-DF2 value comes from single points in VASP on r²SCAN's structures and spins, at each charge within 0.5 eV of the lowest in r²SCAN. HSE06's and rev-vdW-DF2's formation energies haven't been checked against measurements."], "members": [{"member": "HfS2 (P-3m1)", "note": "HSE06's value rests on elemental Hf and Nb, and a hybrid is poorly suited to a metal with partly filled d bands.", "r²SCAN+rVV10": 2.23, "HSE06": 2.25, "rev-vdW-DF2": 1.97}, {"member": "HfO2 (P2_1/c)", "note": "HSE06's value rests on elemental Hf and Nb, and a hybrid is poorly suited to a metal with partly filled d bands. The shift of VASP's values is 0.28 eV downwards.", "r²SCAN": 2.46, "HSE06": 2.4, "rev-vdW-DF2": 2.33}, {"member": "HfO2 (Pca2_1)", "note": "HSE06's value rests on elemental Hf and Nb, and a hybrid is poorly suited to a metal with partly filled d bands. The shift of VASP's values is 0.27 eV downwards.", "r²SCAN": 2.62, "HSE06": 2.56, "rev-vdW-DF2": 2.49}, {"member": "HfO2 (P4_2/nmc)", "note": "The shift of VASP's values is 0.26 eV downwards.", "r²SCAN": 2.44, "rev-vdW-DF2": 2.33}, {"member": "HfSiO4 (I4_1/amd)", "note": "HSE06's value rests on elemental Hf and Nb, and a hybrid is poorly suited to a metal with partly filled d bands. The shift of VASP's values is 0.24 eV downwards.", "r²SCAN": 3.54, "HSE06": 3.57, "rev-vdW-DF2": 3.29}], "agreement": {"margin": 0.1, "all methods": {"on_each_member's_sign": {"agree": 5, "disagree": 0}, "on_each_pair's_order": {"agree": 8, "disagree": 0, "too_close_to_tell": 1}}, "HSE06 against rev-vdW-DF2": {"on_each_member's_sign": {"agree": 4, "disagree": 0}, "on_each_pair's_order": {"agree": 6, "disagree": 0}, "mean_difference": 0.175, "mean_absolute_difference_as_percent_of_the_mean_size": 6.9, "mean_absolute_difference_in_changes_between_members_as_percent_of_their_mean_size": 20.4}, "r²SCAN against rev-vdW-DF2": {"on_each_member's_sign": {"agree": 4, "disagree": 0}, "on_each_pair's_order": {"agree": 5, "disagree": 0, "too_close_to_tell": 1}, "mean_difference": 0.155, "mean_absolute_difference_as_percent_of_the_mean_size": 5.9, "mean_absolute_difference_in_changes_between_members_as_percent_of_their_mean_size": 13.8}}}]}